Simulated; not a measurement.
{"formula": "Ca6Pd2O", "space_group": "P2_1/c", "property": "electric field gradients and quadrupole couplings", "method": {"name": "r²SCAN", "program": "dft", "known_error": "In our tests on 74 crystals, 83 quadrupole couplings of various elements lay typically 10% from the measured ones, and within 25% four times in five, though small ones can be far off."}, "notes": ["The gradients are for atoms at rest. Vzz is the tensor's principal value of largest size. A coupling is the size of eQVzz/h, for the isotope's tabulated quadrupole moment Q (Stone, IAEA, INDC(NDS)-0833, 2021). A site's number counts its element's sites in the structure's order."], "caution": "Some of these results are doubtful; see the notes after them.", "values": {"sites": {"Ca1": {"Vzz_1e21_V_per_m2": 2.34, "asymmetry": 0.61, "isotope": "43Ca", "quadrupole_coupling_size_MHz": 2.3, "highest_NQR_line_MHz": 0.474}, "Ca2": {"Vzz_1e21_V_per_m2": 2.59, "asymmetry": 0.33, "isotope": "43Ca", "quadrupole_coupling_size_MHz": 2.55, "highest_NQR_line_MHz": 0.54}, "Ca3": {"Vzz_1e21_V_per_m2": 1.67, "asymmetry": 0.52, "isotope": "43Ca", "quadrupole_coupling_size_MHz": 1.65, "highest_NQR_line_MHz": 0.343}, "Pd": {"Vzz_1e21_V_per_m2": null}, "O": {"Vzz_1e21_V_per_m2": 1.38, "asymmetry": 0.59, "Vzz_axis": "towards a neighbouring Ca", "isotope": "17O", "quadrupole_coupling_size_MHz": 0.854, "highest_NQR_line_MHz": 0.242}}}, "structure": {"cell": {"a": 6.617, "b": 7.466, "c": 11.447, "beta": 124.13}, "sites": [["Ca", "4e", 0.1217, 0.0352, 0.2387], ["Ca", "4e", 0.2158, 0.6999, 0.0595], ["Ca", "4e", 0.3629, 0.161, 0.0578], ["Pd", "4e", 0.288, 0.1038, 0.7519], ["O", "2a", 0, 0, 0]], "relaxed_in": "r²SCAN", "starting_structure": "a calculated one from the Alexandria database"}, "ground_state": {"method": "r²SCAN", "program": "dft", "energy_above_hull_meV_per_atom": 63, "magnetic_order": "none"}, "notes_on_the_results": {"notes": ["In 10²¹ V/m², Vzz comes out as +4.96 (asymmetry 0.42) at Pd. That isn't given as a value, since it's what is left of large parts that cancel, on which our codes have disagreed.", "By Löwdin's projections, O's p orbital along the axis of Vzz holds 1.69 electrons, and the two across it 1.71 each on average. These counts move charge from anions to cations, so they compare only between sites with like neighbours, and to about 0.03 electron. In our tests an imbalance of under 0.2 electron followed the gradient poorly.", "At Ca1, Ca2 and Ca3, a coarser mesh of k-points may change the gradient by up to a quarter, or by 0.04 × 10²¹ V/m² where it is small."]}, "run_times": {"this_property": ["r²SCAN single point with electric field gradients, 2 runs (18 atoms): 22 s (200 k-points) and 38 s (400 k-points) on 16 vCPUs (Intel Xeon).", "r²SCAN single point (18 atoms, 200 k-points): 24 s on 16 vCPUs (AMD EPYC).", "Together these used 22 vCPU-minutes."]}}